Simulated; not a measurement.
{"series": "RhF* → Rh* + F*, on the clean faces of conductors", "what_changes": "the face", "about": "These values are gathered from the members' own records, and the series may have further members that aren't given here. A pair of members is compared in the methods that have both. The methods disagree on it if two put it in opposite orders, each by more than any stated margin, and it's otherwise too close to tell if one is within that margin. Signs are counted likewise. A percentage is null where the mean size is within the margin. Agreement between methods doesn't show that they're right.", "quantities": [{"quantity": "the reaction's energy, in eV", "methods_and_checks": ["Plane-wave PAW DFT. rev-vdW-DF2 made the structures and vibrations, from starts that learned potentials proposed, and r²SCAN+rVV10, optB88-vdW and RPBE are single points on those structures. optB88-vdW is close kin to rev-vdW-DF2, so their agreement shows little, and RPBE has no dispersion, so it binds large fragments too weakly. A star marks what is adsorbed. Each fragment is alone in its cell on a clean face, where a film that grows is crowded and rough. Energies are electronic, with no zero-point energy unless they say so. Against 9 binding energies of H, O and small molecules on Ru, Rh and Ir, derived from measurements, the mean absolute error was 0.33 eV (29% of the mean size) in rev-vdW-DF2, 0.49 (43%) in r²SCAN+rVV10, 0.33 (29%) in optB88-vdW and 0.29 (25%) in RPBE. In rev-vdW-DF2, all of them were too strong. RPBE's error is mostly that of NH₃ and two alkanes, which it binds too weakly or not at all. In rev-vdW-DF2, 7 differences between them of over 0.2 eV (0.61 on average) were 25% off, and 100% had the right sign. So rev-vdW-DF2 missed our pass mark (0.2 eV and 25%, with differences under 50% off and 85% right in sign). Trends between faces are barely tested. No measured case had a halogen, a precursor or a large ligand, or was on Mo or a compound. In all 26 whole reactions that were checked against tabulated enthalpies (of metal halides, carbonyls and RuO₄), all four methods put the way from the gaseous precursor to the film too far uphill, by a mean 1.6 to 1.9 eV a molecule (47% to 57% of the mean size). Their spread doesn't show this error, and how it's shared among the steps is unknown."], "members": [{"member": "MnP-type RhSi(011)", "note": "RhF* is 0.32 eV higher in rev-vdW-DF2 in the lowest pose found with no bond past the usual limit.", "rev-vdW-DF2": -0.84, "r²SCAN+rVV10": -0.79, "optB88-vdW": -0.83, "RPBE": -0.67}, {"member": "Rh(111)", "rev-vdW-DF2": 0.64, "r²SCAN+rVV10": 0.53, "optB88-vdW": 0.6, "RPBE": 0.81}, {"member": "RhAl(110)", "rev-vdW-DF2": -0.54, "r²SCAN+rVV10": -0.56, "optB88-vdW": -0.63, "RPBE": -0.52}], "agreement": {"margin": 0.05, "all methods but RPBE": {"on_each_member's_sign": {"agree": 3, "disagree": 0}, "on_each_pair's_order": {"agree": 3, "disagree": 0}}, "all methods": {"on_each_member's_sign": {"agree": 3, "disagree": 0}, "on_each_pair's_order": {"agree": 3, "disagree": 0}}, "r²SCAN+rVV10 against rev-vdW-DF2": {"on_each_member's_sign": {"agree": 3, "disagree": 0}, "on_each_pair's_order": {"agree": 3, "disagree": 0}, "mean_difference": -0.0267, "mean_absolute_difference_as_percent_of_the_mean_size": 8.9, "mean_absolute_difference_in_changes_between_members_as_percent_of_their_mean_size": 10.8}, "optB88-vdW against rev-vdW-DF2": {"on_each_member's_sign": {"agree": 3, "disagree": 0}, "on_each_pair's_order": {"agree": 3, "disagree": 0}, "mean_difference": -0.04, "mean_absolute_difference_as_percent_of_the_mean_size": 6.9, "mean_absolute_difference_in_changes_between_members_as_percent_of_their_mean_size": 6.8}, "RPBE against rev-vdW-DF2": {"on_each_member's_sign": {"agree": 3, "disagree": 0}, "on_each_pair's_order": {"agree": 3, "disagree": 0}, "mean_difference": 0.12, "mean_absolute_difference_as_percent_of_the_mean_size": 17.8, "mean_absolute_difference_in_changes_between_members_as_percent_of_their_mean_size": 10.1}}}, {"quantity": "the barrier, as the rise from the reactants to the highest of them, the top and the products, in eV", "methods_and_checks": ["Plane-wave PAW DFT. rev-vdW-DF2 made the structures and vibrations, from starts that learned potentials proposed, and r²SCAN+rVV10, optB88-vdW and RPBE are single points on those structures. optB88-vdW is close kin to rev-vdW-DF2, so their agreement shows little, and RPBE has no dispersion, so it binds large fragments too weakly. A star marks what is adsorbed. Each fragment is alone in its cell on a clean face, where a film that grows is crowded and rough. Energies are electronic, with no zero-point energy unless they say so. Against 15 barriers of small molecules on Ru, Rh, Ir and NiAl, derived from measurements (three are those of functionals that match molecular beams, one of them RPBE), the mean absolute error was 0.41 eV (46% of the mean size) in rev-vdW-DF2, 0.50 (55%) in r²SCAN+rVV10, 0.35 (39%) in optB88-vdW and 0.16 (18%) in RPBE. On average rev-vdW-DF2 put the 7 from the gas 0.56 eV (77%) too low, the 5 splittings on the surface 0.29 eV (31%) too low and the 3 recombinations 0.28 eV (22%) too high. In rev-vdW-DF2, 29 differences between them of over 0.2 eV (0.87 on average) were 58% off, and 86% had the right sign. So rev-vdW-DF2 missed our pass mark (0.2 eV and 25%, with differences under 50% off and 85% right in sign). RPBE met it. Trends between faces are barely tested. No measured case had a halogen, a precursor or a large ligand, or was on Mo or a silicide. In all 26 whole reactions that were checked against tabulated enthalpies (of metal halides, carbonyls and RuO₄), all four methods put the way from the gaseous precursor to the film too far uphill, by a mean 1.6 to 1.9 eV a molecule (47% to 57% of the mean size). Their spread doesn't show this error, and how it's shared among the steps is unknown."], "members": [{"member": "MnP-type RhSi(011)", "note": "The Rh–F distance is already 2.47 Å in the minimum before this saddle, as such a bond is stretched in the reactant too. RhF* is 0.32 eV higher in rev-vdW-DF2 in the lowest pose found with no bond past the usual limit.", "rev-vdW-DF2": 0.23, "r²SCAN+rVV10": 0.28, "optB88-vdW": 0.19, "RPBE": 0.26}, {"member": "Rh(111)", "rev-vdW-DF2": 0.75, "r²SCAN+rVV10": 0.7, "optB88-vdW": 0.69, "RPBE": 0.83}, {"member": "RhAl(110)", "rev-vdW-DF2": 0.41, "r²SCAN+rVV10": 0.35, "optB88-vdW": 0.38, "RPBE": 0.5}], "agreement": {"margin": 0.05, "all methods but RPBE": {"on_each_member's_sign": {"agree": 3, "disagree": 0}, "on_each_pair's_order": {"agree": 3, "disagree": 0}}, "all methods": {"on_each_member's_sign": {"agree": 3, "disagree": 0}, "on_each_pair's_order": {"agree": 3, "disagree": 0}}, "r²SCAN+rVV10 against rev-vdW-DF2": {"on_each_member's_sign": {"agree": 3, "disagree": 0}, "on_each_pair's_order": {"agree": 3, "disagree": 0}, "mean_difference": -0.02, "mean_absolute_difference_as_percent_of_the_mean_size": 11.5, "mean_absolute_difference_in_changes_between_members_as_percent_of_their_mean_size": 21.2}, "optB88-vdW against rev-vdW-DF2": {"on_each_member's_sign": {"agree": 3, "disagree": 0}, "on_each_pair's_order": {"agree": 3, "disagree": 0}, "mean_difference": -0.0433, "mean_absolute_difference_as_percent_of_the_mean_size": 9.4, "mean_absolute_difference_in_changes_between_members_as_percent_of_their_mean_size": 5.8}, "RPBE against rev-vdW-DF2": {"on_each_member's_sign": {"agree": 3, "disagree": 0}, "on_each_pair's_order": {"agree": 3, "disagree": 0}, "mean_difference": 0.0667, "mean_absolute_difference_as_percent_of_the_mean_size": 14.4, "mean_absolute_difference_in_changes_between_members_as_percent_of_their_mean_size": 11.5}}}]}